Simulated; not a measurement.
{"series": "Guests at the coincidence interface of Ir(111) with TiN(001)", "what_changes": "the guest", "about": "These values are gathered from the members' own records, and the series may have further members that aren't given here. A pair of members is compared in the methods that have both. The methods disagree on it if two put it in opposite orders, each by more than any stated margin, and it's otherwise too close to tell if one is within that margin. Signs are counted likewise. A percentage is null where the mean size is within the margin. Agreement between methods doesn't show that they're right.", "quantities": [{"quantity": "segregation energy, in eV: the guest's lowest form at the interface less its lowest in the bulk, so negative where it's bound", "methods_and_checks": [{"for": ["H", "B", "C", "N", "O", "F", "Al", "Si", "P", "S", "Cl", "Ti", "Cu", "Ru", "W", "Th"], "about": "r²SCAN relaxations, from a learned potential's search, with the other methods as single points on those structures, scaled to their own lattices. They're at 0 K, with one guest in a small periodic cell. In our tests on 6 cases at interfaces, twice the area moved the lowest segregation energy by 0.04 eV on average (8% of the mean size, and at most 0.11 eV), and the change in the work of separation by 0.07 eV on average (8% of the mean size, and at most 0.18 eV). Harder searches on other potentials found a form over 0.05 eV lower, in the bulk or at the interface, in none of 20 random cases, and on the faces in 4 of 20. None of those tests had a compound wire or SiO2. Too few measurements could be compared to pass or fail our segregation energies at interfaces. Against the only one, a loosely measured enthalpy at Al's interface with Al₂O₃, r²SCAN bound the guest too weakly, by 57% of the measured size."}, {"for": ["Mn", "Co"], "about": "r²SCAN relaxations, from a learned potential's search, with the other methods as single points on those structures, scaled to their own lattices. They're at 0 K, with one guest in a small periodic cell. In our tests on 6 cases at interfaces, twice the area moved the lowest segregation energy by 0.04 eV on average (8% of the mean size, and at most 0.11 eV), and the change in the work of separation by 0.07 eV on average (8% of the mean size, and at most 0.18 eV). Harder searches on other potentials found a form over 0.05 eV lower, in the bulk or at the interface, in none of 20 random cases, and on the faces in 4 of 20. None of those tests had a compound wire or SiO2. Too few measurements could be compared to pass or fail our segregation energies at interfaces. Against the only one, a loosely measured enthalpy at Al's interface with Al₂O₃, r²SCAN bound the guest too weakly, by 57% of the measured size."}], "members": [{"member": "H", "r²SCAN": -0.8, "PBEsol": -0.75, "RPBE": -0.72}, {"member": "B", "r²SCAN": -2.46, "PBEsol": -2.68, "RPBE": -2.3}, {"member": "C", "r²SCAN": -2.37, "PBEsol": -2.58, "RPBE": -2.2}, {"member": "N", "r²SCAN": -1.98, "PBEsol": -2.23, "RPBE": -1.95}, {"member": "O", "r²SCAN": -2.58, "PBEsol": -2.68, "RPBE": -2.43}, {"member": "F", "r²SCAN": -2.66, "PBEsol": -2.61, "RPBE": -2.57}, {"member": "Al", "r²SCAN": -0.17, "PBEsol": -0.22, "RPBE": -0.19}, {"member": "Si", "r²SCAN": -0.53, "PBEsol": -0.58, "RPBE": -0.57}, {"member": "P", "r²SCAN": -1.36, "PBEsol": -1.38, "RPBE": -1.28}, {"member": "S", "r²SCAN": -1.45, "PBEsol": -1.47, "RPBE": -1.35}, {"member": "Cl", "r²SCAN": -2.36, "PBEsol": -2.25, "RPBE": -2.23}, {"member": "Ti", "r²SCAN": -0.18, "PBEsol": -0.25, "RPBE": -0.23}, {"member": "Mn", "r²SCAN": -0.2}, {"member": "Co", "r²SCAN": -0.17, "PBEsol": -0.18, "RPBE": -0.18}, {"member": "Cu", "r²SCAN": -0.35, "PBEsol": -0.43, "RPBE": -0.39}, {"member": "Ru", "r²SCAN": 0.01, "PBEsol": 0.0, "RPBE": 0.0}, {"member": "W", "r²SCAN": -0.14, "PBEsol": -0.16, "RPBE": -0.14}, {"member": "Th", "r²SCAN": -1.75, "PBEsol": -1.99, "RPBE": -1.79}], "agreement": {"margin": 0.05, "PBEsol against r²SCAN": {"on_each_member's_sign": {"agree": 16, "disagree": 0, "too_close_to_tell": 1}, "on_each_pair's_order": {"agree": 124, "disagree": 2, "too_close_to_tell": 10}, "mean_difference": -0.0671, "mean_absolute_difference_as_percent_of_the_mean_size": 7.3, "mean_absolute_difference_in_changes_between_members_as_percent_of_their_mean_size": 10.3}, "RPBE against r²SCAN": {"on_each_member's_sign": {"agree": 16, "disagree": 0, "too_close_to_tell": 1}, "on_each_pair's_order": {"agree": 129, "disagree": 0, "too_close_to_tell": 7}, "mean_difference": 0.0459, "mean_absolute_difference_as_percent_of_the_mean_size": 5.6, "mean_absolute_difference_in_changes_between_members_as_percent_of_their_mean_size": 7.7}}}, {"quantity": "change in the ideal work of separation, in eV for each guest, when the interface is parted into two free faces, with the guest on the face of the wire", "methods_and_checks": [{"for": ["H", "B", "C", "N", "O", "F", "Al", "Si", "P", "S", "Cl", "Ti", "Cu", "Ru", "W", "Th"], "about": "r²SCAN relaxations, from a learned potential's search, with the other methods as single points on those structures, scaled to their own lattices. They're at 0 K, with one guest in a small periodic cell. In our tests on 6 cases at interfaces, twice the area moved the lowest segregation energy by 0.04 eV on average (8% of the mean size, and at most 0.11 eV), and the change in the work of separation by 0.07 eV on average (8% of the mean size, and at most 0.18 eV). Harder searches on other potentials found a form over 0.05 eV lower, in the bulk or at the interface, in none of 20 random cases, and on the faces in 4 of 20. None of those tests had a compound wire or SiO2. This sort missed its lab check, of the sign of a guest's effect on adhesion. With the guest in the lowest form that counted on either face, r²SCAN (in some cases r²SCAN+rVV10) had the right sign in 12 of 13 cases where it lowers a measured adhesion, and in 6 of 11 where it raises one (3 of 11 before we found values on oxides' faces unsound, and stopped counting them). With the guest kept on the wire's face those were 9 of 13 and 9 of 11. Most of the measurements are loose, and a bare face can be far more reactive than a real one."}, {"for": ["Mn", "Co"], "about": "r²SCAN relaxations, from a learned potential's search, with the other methods as single points on those structures, scaled to their own lattices. They're at 0 K, with one guest in a small periodic cell. In our tests on 6 cases at interfaces, twice the area moved the lowest segregation energy by 0.04 eV on average (8% of the mean size, and at most 0.11 eV), and the change in the work of separation by 0.07 eV on average (8% of the mean size, and at most 0.18 eV). Harder searches on other potentials found a form over 0.05 eV lower, in the bulk or at the interface, in none of 20 random cases, and on the faces in 4 of 20. None of those tests had a compound wire or SiO2. This sort missed its lab check, of the sign of a guest's effect on adhesion. With the guest in the lowest form that counted on either face, r²SCAN (in some cases r²SCAN+rVV10) had the right sign in 12 of 13 cases where it lowers a measured adhesion, and in 6 of 11 where it raises one (3 of 11 before we found values on oxides' faces unsound, and stopped counting them). With the guest kept on the wire's face those were 9 of 13 and 9 of 11. Most of the measurements are loose, and a bare face can be far more reactive than a real one."}], "members": [{"member": "H", "r²SCAN": -0.82, "PBEsol": -0.68, "RPBE": -0.75}, {"member": "B", "r²SCAN": 1.1, "PBEsol": 1.37, "RPBE": 1.17}, {"member": "C", "r²SCAN": -0.02, "PBEsol": 0.38, "RPBE": 0.04}, {"member": "N", "r²SCAN": -1.12, "PBEsol": -1.04, "RPBE": -1.14}, {"member": "O", "r²SCAN": -1.17, "PBEsol": -1.4, "RPBE": -1.28}, {"member": "F", "r²SCAN": -1.68, "PBEsol": -1.87, "RPBE": -1.77}, {"member": "Al", "r²SCAN": -0.29, "PBEsol": -0.33, "RPBE": -0.19}, {"member": "Si", "r²SCAN": -0.41, "PBEsol": -0.32, "RPBE": -0.3}, {"member": "P", "r²SCAN": -2.23, "PBEsol": -1.95, "RPBE": -2.04}, {"member": "S", "r²SCAN": -3.59, "PBEsol": -3.37, "RPBE": -3.35}, {"member": "Cl", "r²SCAN": -3.92, "PBEsol": -3.76, "RPBE": -3.68}, {"member": "Ti", "r²SCAN": -0.2, "PBEsol": -0.07, "RPBE": -0.11}, {"member": "Mn", "r²SCAN": -0.09}, {"member": "Co", "r²SCAN": -0.11, "PBEsol": 0.02, "RPBE": -0.03}, {"member": "Cu", "note": "In r²SCAN, on the faces, the final single point has forces of up to 0.27 eV/Å, so the form may lie somewhat lower.", "r²SCAN": -0.04, "PBEsol": 0.01, "RPBE": -0.03}, {"member": "Ru", "r²SCAN": -0.11, "PBEsol": -0.08, "RPBE": -0.09}, {"member": "W", "r²SCAN": -0.18, "PBEsol": -0.12, "RPBE": -0.15}, {"member": "Th", "r²SCAN": -2.77, "PBEsol": -2.36, "RPBE": -2.12}], "agreement": {"margin": 0.05, "PBEsol against r²SCAN": {"on_each_member's_sign": {"agree": 14, "disagree": 0, "too_close_to_tell": 3}, "on_each_pair's_order": {"agree": 128, "disagree": 0, "too_close_to_tell": 8}, "mean_difference": 0.117, "mean_absolute_difference_as_percent_of_the_mean_size": 14.7, "mean_absolute_difference_in_changes_between_members_as_percent_of_their_mean_size": 13.0}, "RPBE against r²SCAN": {"on_each_member's_sign": {"agree": 14, "disagree": 0, "too_close_to_tell": 3}, "on_each_pair's_order": {"agree": 129, "disagree": 0, "too_close_to_tell": 7}, "mean_difference": 0.102, "mean_absolute_difference_as_percent_of_the_mean_size": 11.0, "mean_absolute_difference_in_changes_between_members_as_percent_of_their_mean_size": 11.1}}}, {"quantity": "change in the ideal work of separation, in eV for each guest, when the interface is parted into two free faces, with the guest on the face of the other material", "methods_and_checks": [{"for": ["H", "B", "C", "N", "O", "F", "Al", "Si", "P", "S", "Cl", "Ti", "Cu", "Ru", "W", "Th"], "about": "r²SCAN relaxations, from a learned potential's search, with the other methods as single points on those structures, scaled to their own lattices. They're at 0 K, with one guest in a small periodic cell. In our tests on 6 cases at interfaces, twice the area moved the lowest segregation energy by 0.04 eV on average (8% of the mean size, and at most 0.11 eV), and the change in the work of separation by 0.07 eV on average (8% of the mean size, and at most 0.18 eV). Harder searches on other potentials found a form over 0.05 eV lower, in the bulk or at the interface, in none of 20 random cases, and on the faces in 4 of 20. None of those tests had a compound wire or SiO2. This sort missed its lab check, of the sign of a guest's effect on adhesion. With the guest in the lowest form that counted on either face, r²SCAN (in some cases r²SCAN+rVV10) had the right sign in 12 of 13 cases where it lowers a measured adhesion, and in 6 of 11 where it raises one (3 of 11 before we found values on oxides' faces unsound, and stopped counting them). With the guest kept on the wire's face those were 9 of 13 and 9 of 11. Most of the measurements are loose, and a bare face can be far more reactive than a real one."}, {"for": ["Mn", "Co"], "about": "r²SCAN relaxations, from a learned potential's search, with the other methods as single points on those structures, scaled to their own lattices. They're at 0 K, with one guest in a small periodic cell. In our tests on 6 cases at interfaces, twice the area moved the lowest segregation energy by 0.04 eV on average (8% of the mean size, and at most 0.11 eV), and the change in the work of separation by 0.07 eV on average (8% of the mean size, and at most 0.18 eV). Harder searches on other potentials found a form over 0.05 eV lower, in the bulk or at the interface, in none of 20 random cases, and on the faces in 4 of 20. None of those tests had a compound wire or SiO2. This sort missed its lab check, of the sign of a guest's effect on adhesion. With the guest in the lowest form that counted on either face, r²SCAN (in some cases r²SCAN+rVV10) had the right sign in 12 of 13 cases where it lowers a measured adhesion, and in 6 of 11 where it raises one (3 of 11 before we found values on oxides' faces unsound, and stopped counting them). With the guest kept on the wire's face those were 9 of 13 and 9 of 11. Most of the measurements are loose, and a bare face can be far more reactive than a real one."}], "members": [{"member": "H", "r²SCAN": 0.01, "PBEsol": 0.38, "RPBE": 0.1}, {"member": "B", "r²SCAN": 3.12, "PBEsol": 3.45, "RPBE": 3.1}, {"member": "C", "r²SCAN": 1.89, "PBEsol": 2.35, "RPBE": 1.88}, {"member": "N", "r²SCAN": 0.03, "PBEsol": 0.19, "RPBE": -0.04}, {"member": "O", "r²SCAN": -2.43, "PBEsol": -2.09, "RPBE": -2.55}, {"member": "F", "r²SCAN": -3.62, "PBEsol": -3.56, "RPBE": -3.56}, {"member": "Al", "r²SCAN": 2.77, "PBEsol": 2.68, "RPBE": 2.65}, {"member": "Si", "r²SCAN": 1.68, "PBEsol": 1.86, "RPBE": 1.71}, {"member": "P", "r²SCAN": -0.03, "PBEsol": 0.3, "RPBE": 0.11}, {"member": "S", "r²SCAN": -1.95, "PBEsol": -1.13, "RPBE": -1.79}, {"member": "Cl", "r²SCAN": -4.69, "PBEsol": -4.15, "RPBE": -4.51}, {"member": "Ti", "r²SCAN": 4.98, "PBEsol": 4.78, "RPBE": 4.62}, {"member": "Mn", "r²SCAN": 2.97}, {"member": "Co", "r²SCAN": 2.56, "PBEsol": 2.97, "RPBE": 2.61}, {"member": "Cu", "note": "In r²SCAN, on the faces, the final single point has forces of up to 0.27 eV/Å, so the form may lie somewhat lower.", "r²SCAN": 2.05, "PBEsol": 2.09, "RPBE": 1.78}, {"member": "Ru", "r²SCAN": 3.12, "PBEsol": 3.47, "RPBE": 2.96}, {"member": "W", "r²SCAN": 6.48, "PBEsol": 6.66, "RPBE": 6.22}, {"member": "Th", "r²SCAN": 2.85, "PBEsol": 2.97, "RPBE": 2.96}], "agreement": {"margin": 0.05, "PBEsol against r²SCAN": {"on_each_member's_sign": {"agree": 14, "disagree": 0, "too_close_to_tell": 3}, "on_each_pair's_order": {"agree": 129, "disagree": 3, "too_close_to_tell": 4}, "mean_difference": 0.259, "mean_absolute_difference_as_percent_of_the_mean_size": 11.3, "mean_absolute_difference_in_changes_between_members_as_percent_of_their_mean_size": 8.1}, "RPBE against r²SCAN": {"on_each_member's_sign": {"agree": 14, "disagree": 0, "too_close_to_tell": 3}, "on_each_pair's_order": {"agree": 129, "disagree": 2, "too_close_to_tell": 5}, "mean_difference": -0.0335, "mean_absolute_difference_as_percent_of_the_mean_size": 5.0, "mean_absolute_difference_in_changes_between_members_as_percent_of_their_mean_size": 5.5}}}]}